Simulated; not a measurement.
{"formula": "MgHg3S4", "space_group": "P-43m", "property": "point defect", "of": {"defect": "interstitial Hg"}, "method": {"name": "HSE06 supercell at one k-point, with the atoms held where r²SCAN+rVV10 left them after a search in PBEsol, and corrected for its size", "program": "VASP 6.6.1, with our DFT code for the band gap and the permittivities, and pydefect 0.10.1 for the correction"}, "notes": ["Charges from +2 to 0 were calculated, in a supercell of 48 atoms whose images lie 10.1 Å apart. There, at one mean-value k-point, away from Γ, VASP relaxed seven defect structures with PBEsol, and then, with r²SCAN+rVV10, the best at each charge that the defect held. A relaxation stops, often at its first step in the second functional, once it is predicted to gain under 4 meV more in the first or 8 meV in the second, and that gain is counted. One that runs out of steps may have up to 50 meV left. The size correction (after Kumagai and Oba) uses a static permittivity of 16.6.", "Only its likeliest places were calculated, so a lower one may have been missed. Only the nearest neighbours are listed, so longer bonds may be left out.", "A shallow level's depth isn't the hybrid's own, since the model takes its mass and permittivity from the study in r²SCAN.", "The remaining notes are on the crystal's structure and ground state.", "Without spin–orbit coupling, a narrow gap in r²SCAN+rVV10 of a compound of Sb, Te, Hg or Tl can be too wide as well as too narrow."], "caution": "Some of these results are doubtful; see the notes after them.", "structure": {"cell": {"a": 5.83}, "sites": [["Mg", "1a", 0, 0, 0], ["Hg", "3c", 0, 0.5, 0.5], ["S", "4e", 0.2422, 0.2422, 0.2422]], "relaxed_in": "r²SCAN+rVV10", "starting_structure": "a calculated one from the Alexandria database"}, "values": {"host_band_gap_eV": 1.37, "stable_charges": [2, 1, 0], "further_charges_may_be_stable": true, "transition_levels": [{"charges": "+2/+1", "above_valence_band_eV": 1.34, "below_conduction_band_eV": 0.02, "kind": "shallow donor"}, {"charges": "+1/0", "above_valence_band_eV": 1.37, "below_conduction_band_eV": 0.0, "kind": "shallow donor"}]}, "ground_state": {"method": "r²SCAN+rVV10", "program": "our DFT code", "energy_above_hull_meV_per_atom": 54, "magnetic_order": "none"}, "notes_on_the_results": {"notes": ["VASP then ran HSE06 on three of the defect's structures and on the perfect cell, with the atoms held. Those are the states that were stable in r²SCAN or might become so, and the hybrid hasn't tested any other charge. The valence-band top is the perfect cell's highest level, moved by r²SCAN's step from its k-point to the true top, and the gap of 1.4 eV is HSE06's by our DFT code. These values leave out spin–orbit coupling, which narrows the ground state's gap by 0.03 eV.", "As the Fermi level rises through the gap, the defect's charge goes from +2 to +1, then 0. (+2/+1) is shallow: no deeper state of its electron was found, and a hydrogen-like model with a calculated band mass of 0.12 free-electron masses binds it by roughly 0.024 eV. (+1/0) is shallow: no deeper state of its electron was found, and a hydrogen-like model with a calculated band mass of 0.12 free-electron masses binds it by under 0.01 eV. No negative state was found to be stable in the gap.", "Counting from the valence-band top, the study from r²SCAN+rVV10's energies, in the same gap, has (+2/+1) shallow, about 0.024 eV from the conduction-band bottom by a hydrogen-like model; (+1/0) shallow, under 0.01 eV from the conduction-band bottom by a hydrogen-like model.", "At a charge of +2, it has 4 S at 2.58 Å and 2 Mg at 3.05 Å.", "No run was made at a negative charge, since the search stops where PBEsol shows no level of the defect's own for more electrons, so such a state isn't ruled out."], "on_the_method": {"known_error": "This sort of defect wasn't checked systematically, but donors' levels deeper than 0.1 eV were 0.3 eV from measured ones on average, and anion vacancies' 0.5 eV."}}, "run_times": {"this_property": ["Our DFT code, r²SCAN single point, 2 runs (8 atoms): 7 s (54 k-points) and 13 s (256 k-points) on 4 vCPUs (Intel Xeon).", "Our DFT code, r²SCAN single point with band energies, 2 runs (8 atoms, 108 k-points): 5 s (bands at 3 k-points) and 9 s (bands at 51 k-points) on 4 vCPUs.", "Our DFT code, HSE06 single point (8 atoms, 5×5×5 k-mesh): 22 s on 16 vCPUs (AMD EPYC).", "Our DFT code, r²SCAN single point with band energies (8 atoms, 5×5×5 k-mesh, bands at 4 k-points): 6 s on 4 vCPUs (AMD EPYC).", "Our DFT code, r²SCAN DFPT Γ-point phonons, permittivity and Born charges with their ground state (8 atoms, 108 k-points, 9×9×9 k-mesh for the density and further k-points of its own for the field's response): 50 s on 16 vCPUs (AMD EPYC).", "pydefect, finite-size charge corrections, 9 runs: 2 to 3 s each on 4 vCPUs, summing to 21 s.", "Its runs, timed or not, include those on the perfect crystal, and the semilocal search for the defect's structures."]}}